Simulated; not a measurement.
{"formula": "Gd", "space_group": "P6_3/mmc", "property": "relaxed structure and ground state", "method": {"name": "r²SCAN+D4", "program": "dft", "in_general": "The crystal is relaxed with density functional theory in a plane-wave PAW code, using r²SCAN+D4, with spin. That is r²SCAN, a meta-GGA functional, with the D4 correction for dispersion forces. DFT starts from a learned potential's guess (PET-MAD or PET-OMat) where that lies near the starting structure, and from the starting structure too where the guess goes far. A few collinear magnetic orders are tried wherever a moment survives, and the relaxation keeps the starting symmetry unless such an order lowers it. All this is at 0 K, for perfectly ordered crystals, without zero-point energy, spin–orbit coupling or a Hubbard U. D4 adds an attraction between pairs of atoms, whose strength goes by their elements, their numbers of neighbours and their estimated charges, and a term for triples. For many elements the pairs' strength can change abruptly with the number of neighbours, which put steps of up to 40 meV per atom in the energies of their measured crystals as we scaled the cells. Such steps turned up with Be, Na, Mg, K, Ca, Cr, Mn, Fe, Co, Ni, Rb, Sr, Tc, Ru, Pd, In, Sn, Cs, Ba, Eu, Re, Os, Tl and Pb, though seldom with some of them. Smaller ones, of up to about 7 meV per atom, also turned up with some of the other elements, most often Mo and W."}, "values": {"volume_Å3_per_atom": 33.53, "density_g_per_cm3": 7.79, "formation_energy_eV_per_atom": 0.0, "band_gap_eV": 0.0, "magnetic_order": "ferromagnetic", "net_spin_moment_μB_per_formula_unit": 7.93, "largest_atomic_spin_moment_μB": 7.58}, "structure": {"cell": {"a": 3.627, "c": 5.886}, "sites": [["Gd", "2c", "1/3", "2/3", 0.25]], "relaxed_in": "r²SCAN+D4", "starting_structure": "a measured one from the Crystallography Open Database", "before_relaxation": {"space_group": "P6_3/mmc", "cell": {"a": 3.636, "c": 5.783}, "sites": [["Gd", "2c", "1/3", "2/3", 0.25]]}}, "measured": ["Measured at an unlisted temperature: a = 3.636 Å and c = 5.783 Å (Spedding et al., Acta Crystallographica, 1956; COD 9010991). The relaxed volume is 1.3% larger."], "notes_on_the_results": {"notes": ["Relaxed Gd: space group P6_3/mmc, 2 atoms in the primitive cell, 33.53 Å³ per atom, 7.79 g/cm³", "Neighbours: Gd has 12 Gd (6 at 3.61 and 6 at 3.63 Å) [anticuboctahedron].", "Formation energy: 0.000 eV per atom, from ferromagnetic hcp Gd (space group P6_3/mmc).", "Magnetism: ferromagnetic, with a net moment of 7.93 μB per formula unit (μ₀M = 2.756 T). The moments within atomic spheres, whose radii are about 0.4 of each atom's shortest bond and so grow with it, are Gd 7.58 μB.", "This is the lowest state found from seven collinear starts. On the structure relaxed from parallel spins, rougher runs with fewer k-points give the states these energies in meV per Gd, by the share of Gd–Gd pairs that are opposed: parallel, 0; 1/4 at 3.62 Å, half at 5.12 Å and 1/3 at 6.28 Å, +9.5; half at 3.62 Å, 2/3 at 5.12 Å and 5/9 at 6.28 Å, +59; half at 3.62 Å, all at 5.12 Å and 2/3 at 6.28 Å, +63. With each relaxed and with the full k-points, the best other state lies 6.5 meV per Gd higher. The list leaves out further states, from +74 up.", "Band gap (r²SCAN+D4): none, so it is a metal. The density of states at the Fermi level, averaged over about 0.1 eV, is 0.55 per eV per atom. Its spin polarisation is 21%, in favour of the majority spin."]}, "run_times": {"this_calculation": ["r²SCAN+D4 single point, 7 runs (spin-polarised): from 11 s (2 atoms, 196 k-points) to 71 s (4 atoms, 504 k-points, light settings) on 4 vCPUs, summing to 3.7 min.", "r²SCAN+D4 single point, 2 runs (spin-polarised, light settings): 13 s (4 atoms, 576 k-points) and 16 s (8 atoms, 252 k-points) on 16 vCPUs (AMD EPYC).", "r²SCAN+D4 relaxation (2 atoms, 1,764 k-points, spin-polarised, 4 steps): 56 s on 4 vCPUs (AMD EPYC).", "r²SCAN+D4 relaxation, 3 runs (spin-polarised): from 16 s (4 atoms, 400 k-points, 5 steps) to 88 s (4 atoms, 1,944 k-points, 4 steps) on 16 vCPUs, summing to 2.3 min.", "r²SCAN+D4 single point with band energies (2 atoms, 3,888 k-points, bands at 236 k-points, spin-polarised): 65 s on 4 vCPUs (Intel Xeon).", "Together these used 67 vCPU-minutes."]}}